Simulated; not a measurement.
{"formula": "SrPa2N4", "space_group": "Cmcm", "property": "effective masses", "method": {"name": "r²SCAN without spin–orbit coupling or phonons, as the bare bands' conductivity masses, averaged over each edge's carriers at 300 K", "program": "The DFT code and BoltzTraP2 26.3.1", "known_error": "We have no test on f bands, whose masses depend strongly on the functional."}, "notes": ["A carrier's mass is the harmonic mean over directions.", "The distance to the next band is the least at one k-point, among the states within 0.1 eV of the edge.", "In reality an actinide's 5f bands are much changed by spin–orbit coupling and by correlation, which are left out, so the figures for any edge that is made of them are only a rough guide.", "Coordinates of k are in the reciprocal axes of the conventional cell.", "The remaining notes are on the crystal's structure and ground state.", "Few compounds of Pa have been made, so a missing competing phase is likelier than usual.", "The gap in r²SCAN is typically 20 to 30% too narrow, by our tests.", "With spin–orbit coupling a gap in r²SCAN is usually too narrow, so it needn't be nearer the real one than the gap without."], "values": {"electron_mass_mₑ": 1.3, "electron_masses_by_direction_mₑ": {"along a": 0.99, "along c": 1.4, "along b": 1.6}, "electron_density_of_states_mass_mₑ": 1.2, "effective_density_of_conduction_states_at_300_K_per_cm3": 3.5e+19, "conduction_bottom_at": "zone-boundary point k = (0, 1, 0)", "distance_to_the_next_conduction_band_eV": 0.21, "hole_mass_mₑ": 1.3, "hole_masses_by_direction_mₑ": {"along c": 0.56, "along a": 3.1, "along b": 4.8}, "hole_density_of_states_mass_mₑ": 1.8, "effective_density_of_valence_states_at_300_K_per_cm3": 6.1e+19, "valence_top_at": "zone-boundary point k = (0, 1, 0)", "distance_to_the_next_valence_band_eV": 0.4}, "structure": {"cell": {"a": 3.547, "b": 11.594, "c": 11.05}, "sites": [["Sr", "4c", 0, 0.104, 0.25], ["Pa", "8f", 0, 0.3653, 0.0717], ["N", "4a", 0, 0, 0], ["N", "4c", 0, 0.4437, 0.25], ["N", "8f", 0, 0.2595, 0.5974]], "relaxed_in": "r²SCAN", "starting_structure": "a calculated one from the Alexandria database"}, "ground_state": {"method": "r²SCAN", "program": "dft", "energy_above_hull_meV_per_atom": 67, "magnetic_order": "none"}, "notes_on_the_results": {"notes": ["The remaining notes are on the crystal's structure and ground state.", "The crystal lies 67 meV per atom above another structure of this formula, one built by analogy with a form of BaPa₂N₄, in space group Fd-3m."]}, "run_times": {"this_property": ["r²SCAN single point with band energies, 3 runs (14 atoms, 48 k-points): from 10 s (bands at 1 k-point) to 15 s (bands at 54 k-points) on 4 vCPUs (AMD EPYC), summing to 36 s.", "r²SCAN single point with band energies, 4 runs (14 atoms, 48 k-points): from 8 s to 31 s (both of those: bands at 320 k-points) on 16 vCPUs, summing to 60 s.", "BoltzTraP2, band interpolation and Boltzmann transport (14 atoms, 6 bands, 535 irreducible k-points): 18 s on 4 vCPUs (Intel Xeon).", "Together these used 20 vCPU-minutes."]}}